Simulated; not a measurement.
{"formula": "Ti2MnRu", "space_group": "Fm-3m", "property": "relaxed structure and formation energy", "method": {"name": "r²SCAN", "program": "dft", "known_error": "On magnetic metals in our tests, it missed measured formation enthalpies by 0.08 eV per atom and volumes by 2% on average. Its competing phases and elements may have used any of our builds. Put on one zero, their energies agreed within 0.13 meV per atom in nine of ten, but about one magnetic run in fifty ended in another state."}, "notes": ["A learned potential took the relaxation's first steps, and DFT finished it. No distortion of lower symmetry was looked for, except any that an order of spins or orbitals brings, so the crystal may be unstable against one.", "The hull is built from a list of measured and predicted phases of these elements, in the same method. Most of those were relaxed by a learned potential and then loosely by DFT, which in a few left the potential's cell as it was.", "In our tests the cohesive energies of 22 transition metals missed by 0.4 eV per atom on average, and a compound carries its elements' errors in proportion.", "The states at the Fermi level are averaged over about 0.1 eV.", "The formation energy is relative to ω-Ti (lower in r²SCAN than its usual form), antiferromagnetic δ-Mn (lower in r²SCAN than its usual form) and hcp Ru.", "The relaxed crystal is itself among the listed phases, one from the Materials Project.", "r²SCAN can give a metal moments that are too large, or that the real one lacks, and can choose the wrong order."], "caution": "Some of these results are doubtful; see the notes after them.", "structure": {"cell": {"a": 6.071}, "sites": [["Ti", "8c", 0.25, 0.25, 0.25], ["Mn", "4a", 0, 0, 0], ["Ru", "4b", 0.5, 0.5, 0.5]], "relaxed_in": "r²SCAN", "before_relaxation": {"source": "a calculated one from the Materials Project", "space_group": "Fm-3m", "cell": {"a": 6.087}, "sites": [["Ti", "8c", 0.25, 0.25, 0.25], ["Mn", "4a", 0, 0, 0], ["Ru", "4b", 0.5, 0.5, 0.5]]}}, "values": {"formation_energy_eV_per_atom": -0.46, "energy_above_hull_meV_per_atom": 27, "cohesive_energy_eV_per_atom": 5.18, "band_gap_eV": 0.0, "states_at_fermi_level_per_eV_per_atom": 0.63, "unenhanced_sommerfeld_coefficient_mJ_per_K2_per_mol_of_atoms": 1.48, "density_g_per_cm3": 7.47, "volume_Å3_per_atom": 13.99, "magnetic_order": "ferromagnetic", "kind_of_order_is_decided_in_this_method": true, "net_moment_μB_per_formula_unit": 0.63, "dimensions_of_bonding": 3, "is_polar": false, "nearest_neighbours_Å": {"Ti–Mn": 2.63, "Ti–Ru": 2.63}, "neighbours": {"Ti": "4 Mn at 2.63 Å, 4 Ru at 2.63 Å and 6 Ti at 3.04 Å", "Mn": "8 Ti at 2.63 Å and 6 Ru at 3.04 Å", "Ru": "8 Ti at 2.63 Å and 6 Mn at 3.04 Å"}, "lowest_mixture_of_other_formulas": [{"formula": "Ti3Mn2Ru", "space_group": "P4/mmm", "share_of_atoms": 0.667, "formation_energy_eV_per_atom": -0.368, "structure_is_from": "Alexandria"}, {"formula": "Ti6MnRu5", "space_group": "Immm", "share_of_atoms": 0.333, "formation_energy_eV_per_atom": -0.727, "structure_is_from": "Alexandria"}], "energy_above_that_mixture_meV_per_atom": 27}, "notes_on_the_results": {"notes": ["Another structure of this formula, one from OQMD in space group P4/mmm, lies 24 meV per atom below the crystal. That structure has a formation energy of −0.485 eV per atom and 14.1 Å³ per atom, and is listed with 4 atoms in its primitive cell. On its own mesh of k-points, that structure's gap is zero in r²SCAN."]}, "run_times": {"relaxation_and_ground_state": ["The learned potential PET-OMat, first guess at the structure, which DFT may not use (4 atoms): 10 s on 4 vCPUs (AMD EPYC).", "r²SCAN single point, 6 runs (spin-polarised): from 10 s (4 atoms, 6×6×6 k-mesh) to 1.8 min (8 atoms, 512 k-points, light settings) on 4 vCPUs (Intel Xeon), summing to 3.5 min.", "r²SCAN relaxation, 2 runs (4 atoms, 9×9×9 k-mesh, spin-polarised): 16 s (6 steps) and 18 s (8 steps) on 4 vCPUs (Intel Xeon).", "r²SCAN relaxation, 4 runs (spin-polarised): from 9 s (4 atoms, 16×16×16 k-mesh, 7 steps) to 42 s (16 atoms, 196 k-points, 9 steps) on 16 vCPUs, summing to 98 s.", "r²SCAN single point, 6 runs: from 6 s (4 atoms, 9×9×9 k-mesh, light settings) to 65 s (8 atoms, 864 k-points, spin-polarised) on 4 vCPUs (Intel Xeon), summing to 2.4 min.", "r²SCAN single point, 3 runs (16 atoms, spin-polarised): from 13 s (256 k-points, light settings) to 23 s (432 k-points) on 16 vCPUs, summing to 57 s.", "r²SCAN relaxation (8 atoms, 392 k-points, spin-polarised, 6 steps): 69 s on 16 vCPUs (Intel Xeon).", "r²SCAN single point with band energies (4 atoms, 16×16×16 k-mesh, bands at 132 k-points, spin-polarised): 24 s on 4 vCPUs (Intel Xeon).", "Together these used 88 vCPU-minutes."]}}